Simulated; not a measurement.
{"material": "amorphous SiO₂/largely crystalline HfO₂ with an oxide layer of 75% Yb and 25% In", "family": "dipole layers between amorphous silica and largely crystalline hafnia", "design": {"dopant": "Yb", "codopant": "In", "share": 25}, "added_cations_1e14_per_cm2": {"In": 1.81, "Yb": 5.44}, "method": "Learned potentials made this structure. NEP89 quenched the two films, and PET-MAD relaxed them, and then, with every mass set to 25 u, melted the middle of the stack at 5000 K, held it at 3200 K for 4.5 ps, cooled it to 1400 K in 9 ps and then to 100 K, and relaxed it. r²SCAN in VASP at 420 eV (PAW, Γ point, dipole correction) then relaxed it for up to 12 steps, towards 0.12 eV/Å. Atoms tagged 0 stayed where the potentials put them, and those tagged 2 moved as one body. A threshold shift is the vacuum step of a blank, which is the same stack with a layer of HfO₂, less this stack's. The learned potential is poor for open 4f shells, so it melted Lu in place of Yb, and only the DFT relaxation tells the two apart. There Yb is trivalent, with its 4f electrons held in the core, so their levels are left out of the gap. Our DFT code has no PAW file of Eu, Gd or Yb with 4f in the core, so VASP calculated these cells. The undoped ones are our DFT code's.", "check_against_measurements": "This method missed its check: for six elements, differences between mean shifts were 0.32 V off, where 0.25 was allowed and predicting no change gives 0.44. That supports a large change's direction, and not its size. The other quantities are unchecked. No measured shift was compared for In. No measured shift was compared for Yb.", "limits": "There is no silicon channel, gate metal or fixed charge, and the layer was put at the interface by hand. The potentials have no explicit long-range electrostatics. PET-MAD's energies favour large dipoles more than r²SCAN's do, so it probably exaggerates differences between layers. The slab's free faces can set its gap. The melt's height is fixed by an assumed volume for each oxide, which the added thickness mostly repeats.", "note": "This is one small glass. Its step scatters from glass to glass by 0.6 to 1.2 V, depending on the layer, so only the mean of many is a prediction. A state's shares are of its weight inside VASP's PAW spheres, and another division would give other shares.", "zero_of_the_shifts": "The blank only adds HfO₂ to HfO₂, which should shift nothing, yet its vacuum step lies 0.26 ± 0.05 V from that of the stack with no layer, for an unknown cause. So the zero of these shifts is unsure by about that much, and those from the blank were mostly more negative than the measured ones. This layer's mean shift is negative from the blank and positive from the stack with no layer, so the calculation doesn't show which way it moves a threshold.", "threshold_shift_of_all_cells_V": {"mean": -0.165, "standard_error": 0.072, "cells": 125, "mean_from_the_stack_with_no_layer": 0.103}, "r2SCAN": {"vacuum_step_hafnia_less_silica_eV": -1.096, "slab_gap_eV": 3.727, "highest_filled_state_shares": {"O": 0.9, "Si": 0.0, "Hf": 0.05, "Yb": 0.05, "In": 0.0}, "lowest_empty_state_shares": {"O": 0.4, "Si": 0.02, "Hf": 0.06, "Yb": 0.12, "In": 0.41}, "threshold_shift_V": -0.53, "largest_force_left_eV_per_angstrom": 0.249, "dopants": {"In": {"effective_coordination_number": 4.53, "oxygen_bond_angstrom": 2.115, "share_of_its_oxygens_on_Si": 0.22, "share_of_its_oxygens_on_Hf": 0.67}, "Yb": {"effective_coordination_number": 5.27, "oxygen_bond_angstrom": 2.209, "share_of_its_oxygens_on_Si": 0.56, "share_of_its_oxygens_on_Hf": 0.56}}, "Si_O_Si_bridges": 40, "oxygens_on_one_Si": 16, "O_O_bonds": 0}, "structure_from_the_learned_potentials": {"cell_angstrom": [10.5, 10.5, 29.0], "elements": "O Si O O O O O O O O O O O Si Si Si O O Si Si O O O O Si Si O Si Si O Si O Si O O O O Si O Si Si O O O Si O O O O O Si O O O O O O O Si O Si O Si O O Si Si Si Si O O O O Hf O O O Hf O O O Hf O O Hf O O Hf Hf O O Hf O O O O Hf O O O O Hf Hf O Hf O Hf Hf O Hf O O O Hf O O Hf O O Hf O O O Hf Hf O Hf O O O O Hf Hf O O Hf O O O O O Hf O O Yb In O Yb In Yb O O O O O O O Yb O O O O Yb Yb", "tags": "10011000111011110011001000001110011011000111110101101001111000011100110012112122211122112221111112212122222121121222112122112111221221122111222111111111111111111111", "positions_angstrom": [[7.457, 8.625, 12.612], [8.002, 7.991, 6.104], [7.133, 3.147, 7.475], [7.872, 6.609, 9.563], [1.045, 5.067, 10.324], [8.863, 3.274, 5.567], [6.727, 7.056, 5.717], [1.797, 2.548, 8.554], [9.461, 4.932, 11.868], [4.445, 4.857, 12.878], [2.124, 8.451, 12.83], [3.029, 1.208, 6.64], [0.914, 8.53, 10.575], [6.29, 9.646, 12.191], [8.432, 4.38, 13.018], [2.325, 8.235, 11.268], [7.755, 9.486, 5.442], [6.931, 1.698, 5.218], [4.854, 4.389, 11.4], [2.925, 10.232, 16.337], [6.109, 5.636, 7.85], [7.339, 0.576, 7.578], [0.041, 2.713, 10.668], [2.779, 5.827, 8.455], [5.842, 5.8, 6.263], [6.678, 1.872, 8.345], [9.803, 2.257, 8.023], [6.895, 0.259, 6.02], [4.709, 9.07, 9.615], [2.862, 6.728, 10.966], [0.329, 4.168, 11.423], [10.271, 7.116, 8.235], [10.006, 3.238, 6.704], [10.138, 10.443, 12.012], [5.542, 2.932, 11.628], [5.298, 10.439, 6.022], [5.873, 5.316, 10.529], [6.884, 2.072, 11.489], [10.113, 4.796, 7.15], [2.876, 5.554, 6.856], [8.895, 7.682, 8.893], [7.186, 1.964, 9.891], [8.108, 2.84, 12.362], [5.86, 9.706, 10.58], [10.343, 9.739, 10.563], [9.261, 4.04, 14.362], [8.03, 8.326, 7.688], [3.522, 4.25, 10.478], [1.516, 6.285, 6.271], [5.119, 9.363, 13.296], [9.595, 0.486, 16.302], [4.183, 9.732, 8.187], [6.853, 0.705, 12.322], [0.881, 2.665, 6.055], [4.234, 6.1, 6.132], [9.096, 8.932, 9.914], [2.038, 10.118, 17.687], [3.415, 9.177, 10.567], [2.578, 5.475, 10.003], [3.01, 3.944, 6.662], [10.464, 6.344, 6.811], [6.355, 4.455, 5.448], [4.367, 0.51, 7.225], [1.05, 3.648, 12.82], [0.376, 0.411, 9.54], [6.285, 6.312, 9.314], [2.219, 2.569, 6.974], [7.271, 3.165, 5.862], [0.39, 1.977, 9.204], [5.271, 7.581, 9.295], [9.401, 7.14, 5.805], [5.075, 1.674, 8.128], [7.62, 7.291, 20.064], [9.169, 10.099, 23.354], [5.181, 4.486, 17.793], [0.631, 4.419, 16.316], [5.668, 8.636, 21.961], [8.989, 5.841, 19.625], [2.169, 0.858, 21.774], [2.17, 3.384, 21.962], [7.419, 0.892, 23.73], [5.472, 4.795, 14.622], [3.82, 1.084, 16.164], [8.982, 3.944, 17.641], [7.418, 7.517, 22.251], [3.917, 6.143, 23.722], [4.04, 2.098, 20.169], [6.962, 3.641, 17.446], [2.169, 10.101, 23.355], [3.92, 8.951, 23.782], [9.167, 0.853, 21.771], [5.566, 0.879, 19.68], [5.238, 6.727, 14.825], [7.222, 4.73, 19.357], [1.844, 6.803, 14.788], [0.414, 4.845, 19.319], [7.386, 8.216, 18.081], [3.919, 0.893, 23.726], [2.169, 8.634, 21.963], [5.639, 7.122, 18.252], [5.67, 6.11, 21.769], [2.05, 6.088, 19.699], [3.919, 2.268, 22.255], [9.169, 3.379, 21.966], [5.669, 4.852, 23.351], [7.416, 3.703, 23.781], [3.917, 7.519, 22.252], [0.402, 3.256, 18.068], [7.418, 8.951, 23.777], [5.311, 5.646, 19.581], [3.971, 10.106, 19.617], [0.42, 3.7, 23.781], [7.522, 1.638, 20.034], [5.67, 10.102, 23.354], [9.17, 8.63, 21.963], [0.416, 6.141, 23.731], [9.336, 0.715, 19.673], [3.496, 4.804, 19.558], [9.172, 6.102, 21.77], [0.382, 8.714, 18.4], [2.163, 6.107, 21.772], [3.919, 3.702, 23.78], [0.222, 7.311, 20.066], [9.288, 5.39, 16.042], [0.418, 7.514, 22.256], [0.581, 10.047, 19.823], [4.032, 2.984, 16.967], [7.28, 5.21, 16.073], [0.419, 8.95, 23.782], [7.418, 6.144, 23.722], [10.301, 1.028, 14.942], [2.168, 4.851, 23.354], [7.418, 2.266, 22.256], [3.876, 7.217, 20.187], [5.888, 3.064, 15.69], [0.419, 2.265, 22.255], [5.669, 3.385, 21.96], [8.884, 9.456, 18.782], [2.292, 2.595, 17.918], [0.298, 2.185, 19.997], [5.671, 0.859, 21.773], [9.169, 4.85, 23.354], [0.417, 0.89, 23.726], [8.024, 0.832, 16.233], [0.522, 8.422, 14.468], [1.767, 4.782, 14.565], [5.724, 1.933, 17.902], [3.702, 8.168, 14.349], [4.004, 8.444, 18.448], [6.066, 0.163, 16.384], [10.164, 9.413, 16.443], [10.058, 1.326, 17.692], [7.096, 8.677, 16.141], [4.181, 9.127, 16.422], [7.128, 5.247, 13.331], [2.054, 7.462, 18.193], [9.133, 6.808, 17.795], [7.242, 7.513, 14.358], [2.159, 9.7, 15.044], [6.237, 9.868, 18.382], [9.352, 6.976, 14.801], [3.552, 4.153, 15.389], [10.052, 1.737, 13.071], [2.279, 0.926, 19.558]]}, "structure_after_r2SCAN": {"cell_angstrom": [10.5, 10.5, 29.0], "elements": "O Si O O O O O O O O O O O Si Si Si O O Si Si O O O O Si Si O Si Si O Si O Si O O O O Si O Si Si O O O Si O O O O O Si O O O O O O O Si O Si O Si O O Si Si Si Si O O O O Hf O O O Hf O O O Hf O O Hf O O Hf Hf O O Hf O O O O Hf O O O O Hf Hf O Hf O Hf Hf O Hf O O O Hf O O Hf O O Hf O O O Hf Hf O Hf O O O O Hf Hf O O Hf O O O O O Hf O O Yb In O Yb In Yb O O O O O O O Yb O O O O Yb Yb", "tags": "10011000111011110011001000001110011011000111110101101001111000011100110012112122211122112221111112212122222121121222112122112111221221122111222111111111111111111111", "positions_angstrom": [[7.454, 8.567, 12.297], [8.002, 7.991, 6.104], [7.133, 3.147, 7.475], [7.896, 6.58, 9.556], [1.037, 5.051, 10.213], [8.863, 3.274, 5.567], [6.727, 7.056, 5.717], [1.797, 2.548, 8.554], [9.44, 4.966, 11.716], [4.359, 4.754, 12.85], [2.129, 8.427, 12.618], [3.029, 1.208, 6.64], [0.993, 8.487, 10.331], [6.35, 9.693, 12.052], [8.397, 4.387, 12.846], [2.364, 8.165, 11.088], [7.755, 9.486, 5.442], [6.931, 1.698, 5.218], [4.829, 4.325, 11.375], [2.931, 10.361, 15.946], [6.109, 5.636, 7.85], [7.339, 0.576, 7.578], [0.03, 2.699, 10.625], [2.779, 5.827, 8.455], [5.842, 5.8, 6.263], [6.678, 1.872, 8.345], [9.803, 2.257, 8.023], [6.895, 0.259, 6.02], [4.778, 9.085, 9.567], [2.913, 6.649, 10.916], [0.311, 4.193, 11.329], [10.271, 7.116, 8.235], [10.006, 3.238, 6.704], [10.268, 10.294, 12.004], [5.533, 2.87, 11.57], [5.298, 10.439, 6.022], [5.825, 5.288, 10.503], [6.907, 2.07, 11.438], [10.113, 4.796, 7.15], [2.876, 5.554, 6.856], [8.895, 7.682, 8.893], [7.227, 1.961, 9.854], [8.144, 2.853, 12.206], [5.88, 9.863, 10.466], [10.411, 9.683, 10.501], [9.255, 4.042, 14.165], [8.03, 8.326, 7.688], [3.512, 4.154, 10.425], [1.516, 6.285, 6.271], [5.212, 9.48, 13.2], [9.612, 0.506, 15.891], [4.183, 9.732, 8.187], [6.991, 0.702, 12.266], [0.881, 2.665, 6.055], [4.234, 6.1, 6.132], [9.117, 8.925, 9.906], [2.025, 10.053, 17.262], [3.501, 9.12, 10.526], [2.591, 5.394, 9.97], [3.01, 3.944, 6.662], [10.464, 6.344, 6.811], [6.355, 4.455, 5.448], [4.367, 0.51, 7.225], [1.075, 3.697, 12.69], [0.392, 0.402, 9.515], [6.308, 6.287, 9.322], [2.219, 2.569, 6.974], [7.271, 3.165, 5.862], [0.395, 1.966, 9.182], [5.368, 7.608, 9.303], [9.401, 7.14, 5.805], [5.075, 1.674, 8.128], [7.592, 7.198, 19.523], [9.172, 9.991, 22.81], [5.386, 4.649, 17.074], [0.688, 4.461, 16.037], [5.672, 8.527, 21.417], [8.991, 5.766, 19.101], [2.172, 0.75, 21.23], [2.173, 3.276, 21.418], [7.423, 0.784, 23.186], [5.465, 4.78, 14.586], [3.835, 1.214, 15.986], [9.022, 4.11, 17.354], [7.422, 7.409, 21.707], [3.921, 6.035, 23.178], [4.034, 2.083, 19.566], [7.084, 3.626, 16.936], [2.173, 9.992, 22.812], [3.924, 8.843, 23.238], [9.17, 0.745, 21.227], [5.595, 0.843, 19.154], [5.238, 6.756, 14.54], [7.183, 4.688, 18.914], [1.869, 6.871, 14.608], [0.44, 4.755, 18.979], [7.373, 8.268, 17.562], [3.923, 0.785, 23.182], [2.173, 8.525, 21.419], [5.629, 7.216, 17.741], [5.673, 6.001, 21.225], [2.052, 5.998, 19.149], [3.922, 2.16, 21.711], [9.172, 3.27, 21.422], [5.673, 4.744, 22.807], [7.419, 3.595, 23.237], [3.921, 7.411, 21.708], [0.347, 3.224, 17.691], [7.421, 8.843, 23.233], [5.383, 5.667, 18.941], [4.016, 10.056, 19.149], [0.424, 3.592, 23.237], [7.525, 1.588, 19.559], [5.673, 9.994, 22.81], [9.174, 8.522, 21.419], [0.42, 6.033, 23.187], [9.32, 0.644, 19.196], [3.5, 4.703, 18.568], [9.176, 5.994, 21.226], [0.325, 8.616, 17.933], [2.167, 5.999, 21.228], [3.923, 3.594, 23.236], [0.27, 7.218, 19.57], [9.409, 5.488, 15.665], [0.422, 7.405, 21.712], [0.537, 9.962, 19.335], [3.959, 3.101, 17.068], [7.409, 5.366, 15.727], [0.423, 8.842, 23.238], [7.422, 6.036, 23.178], [10.489, 1.165, 14.704], [2.172, 4.743, 22.81], [7.421, 2.157, 21.712], [3.862, 7.036, 19.649], [6.263, 3.002, 15.181], [0.423, 2.157, 21.711], [5.672, 3.277, 21.416], [8.862, 9.413, 18.321], [2.147, 2.479, 17.581], [0.287, 2.088, 19.556], [5.675, 0.751, 21.23], [9.173, 4.742, 22.81], [0.42, 0.782, 23.182], [8.053, 0.805, 15.662], [0.539, 8.502, 14.091], [1.953, 4.832, 14.362], [5.769, 2.082, 17.517], [3.722, 8.178, 14.11], [3.911, 8.424, 17.954], [6.058, 0.259, 15.791], [10.158, 9.44, 16.02], [9.923, 1.356, 17.3], [7.135, 8.716, 15.664], [4.193, 9.234, 16.005], [7.064, 5.22, 13.094], [2.02, 7.401, 17.698], [9.26, 6.896, 17.368], [7.249, 7.402, 14.009], [2.185, 9.844, 14.639], [6.298, 9.96, 17.82], [9.41, 7.002, 14.378], [3.603, 4.072, 15.33], [10.092, 1.754, 12.852], [2.244, 0.819, 19.071]]}, "run_times": ["melt and quench of 2 cells with the learned potential PET-MAD, 64 runs (164 atoms): 4,088 to 6,541 s each on 4 vCPUs (AMD EPYC).", "r²SCAN relaxation in VASP, 127 runs (164 atoms): 902 to 9,894 s each on 16 vCPUs (AMD EPYC, Intel Xeon).", "HSE06 single point in VASP, 4 runs (164 atoms): 1,234 to 2,274 s each on 16 vCPUs (AMD EPYC).", "r²SCAN relaxation in VASP, with no result as it passed its time limit: 24,004 s on 16 vCPUs (AMD EPYC)."]}